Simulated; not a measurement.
{"formula": "ScTiN2", "space_group": "R-3m", "property": "shifts of the vibrations at Γ with pressure", "method": {"name": "harmonic modes at Γ, from force constants by perturbation theory in r²SCAN, in cells with 2% less and more volume, with the shape and atoms relaxed", "program": "The DFT code, with our own scripts for the modes and their slopes", "known_error": "In our only test on a metal, Sb, the slope was nearly twice the measured one, while in 14 insulators without moments, half of 62 measured slopes, all under 10 cm⁻¹ per GPa, were met within 0.4."}, "notes": ["A Grüneisen parameter is −d ln ν/d ln V, and a slope is that times the frequency over the bulk modulus, both at zero pressure and 0 K.", "In our tests on 20 non-magnetic metals in r²SCAN, 1.5 times the k-points along each axis changed the highest line's Grüneisen parameter by 3% or less in 18, and by 10 and 14% in the other two.", "In our tests, two codes' Grüneisen parameters differed by up to 0.15 for lines above 170 cm⁻¹, and mostly by up to 0.4 for those from 90 to 150, and none under 90 was compared.", "The k-points can move a metal's low modes far: in our tests a denser mesh raised one by half in one metal, and made a large imaginary one real in another."], "caution": "Some of these results are doubtful; see the notes after them.", "values": {"highest_mode_slope_cm-1_per_GPa": 3.2, "highest_mode_gruneisen_parameter": 1.28, "least_gruneisen_parameter_of_modes_from_50_cm-1": 1.28, "modes": [{"frequency_cm-1": 223, "symmetry": "Eu", "allowed_in": "infrared", "gruneisen_parameter": 2.44, "slope_cm-1_per_GPa": 2.1, "kinetic_energy_and_motion": "Ti 52%, Sc 48%"}, {"frequency_cm-1": 419, "symmetry": "A2u", "allowed_in": "infrared", "gruneisen_parameter": 1.4, "slope_cm-1_per_GPa": 2.3, "kinetic_energy_and_motion": "Sc 61%, Ti 35%"}, {"frequency_cm-1": 494, "symmetry": "Eu", "allowed_in": "infrared", "gruneisen_parameter": 2.05, "slope_cm-1_per_GPa": 4.0, "kinetic_energy_and_motion": "N 76%; stretches Sc–N and Ti–N"}, {"frequency_cm-1": 506, "symmetry": "Eg", "allowed_in": "Raman", "gruneisen_parameter": 1.69, "slope_cm-1_per_GPa": 3.4, "kinetic_energy_and_motion": "N 100%"}, {"frequency_cm-1": 523, "symmetry": "A2u", "allowed_in": "infrared", "gruneisen_parameter": 1.82, "slope_cm-1_per_GPa": 3.8, "kinetic_energy_and_motion": "N 72%, Ti 26%; stretches Ti–N and Sc–N"}, {"frequency_cm-1": 637, "symmetry": "A1g", "allowed_in": "Raman", "gruneisen_parameter": 1.28, "slope_cm-1_per_GPa": 3.2, "kinetic_energy_and_motion": "N 100%; stretches Sc–N and Ti–N"}], "bulk_modulus_GPa": 253, "percent_change_of_axes_for_1_percent_of_volume": {"a": 0.34, "c": 0.32}}, "structure": {"cell": {"a": 3.068, "c": 15.154}, "sites": [["Sc", "3a", 0, 0, 0], ["Ti", "3b", 0, 0, 0.5], ["N", "6c", 0, 0, 0.2454]], "relaxed_in": "r²SCAN", "starting_structure": "a calculated one, made by putting other elements into a structure from the Materials Project or the Crystallography Open Database and relaxing it with the learned potential PET-OMat"}, "ground_state": {"method": "r²SCAN", "program": "dft", "energy_above_hull_meV_per_atom": 0, "magnetic_order": "none"}, "notes_on_the_results": {"notes": ["If it's really a metal, free electrons largely hide the infrared lines.", "A separate calculation of its harmonic spectrum, by frozen waves, found no imaginary mode at its own wavevectors."]}, "run_times": {"this_property": ["r²SCAN relaxation in a fixed cell, 5 runs (4 atoms, 5,324 k-points): from 5 s to 9 s (both of those: 1 step) on 16 vCPUs, summing to 36 s.", "r²SCAN DFPT Γ-point phonons with their ground state, 3 runs (4 atoms, 5,324 k-points): 93 s to 2.9 min each on 16 vCPUs, summing to 6.3 min.", "Together these used 1.8 vCPU-hours."]}}